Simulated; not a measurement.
{"formula": "Hg(OH)F", "space_group": "P2_12_12_1", "property": "elastic stiffness", "method": {"name": "r²SCAN, from the stresses under strains of about 1% with the atoms relaxed, at 0 K", "program": "dft", "known_error": "In our tests of r²SCAN on semiconductors and insulators without moments, the bulk modulus was typically 6% from the measured one (167 crystals), and the shear modulus 4%, mostly too high (57)."}, "notes": ["The constants are the independent ones, in Voigt's notation, with x along a and y in the plane of a and b.", "The first three moduli are a polycrystal's, as Hill's means of Reuss's and Voigt's bounds, and they give the sound speeds and the Debye temperature. The hydrostatic bulk modulus is a single crystal's, in the limit of zero pressure. The minimum conductivity is Cahill's estimate of what vibrations alone would carry in the same solid fully disordered, at high temperature, and isn't the crystal's.", "An elastically stable crystal can still have unstable vibrations.", "The values leave out spin–orbit coupling.", "The remaining notes are on the crystal's structure and ground state.", "The gap in r²SCAN is typically 20 to 30% too narrow, by our tests."], "structure": {"cell": {"a": 4.945, "b": 5.969, "c": 6.921}, "sites": [["Hg", "4a", 0.2463, 0.0039, 0.1386], ["O", "4a", 0.0361, 0.9023, 0.3891], ["H", "4a", 0.1397, 0.4893, 0.1081], ["F", "4a", 0.0957, 0.392, 0.6109]], "relaxed_in": "r²SCAN", "starting_structure": "a measured one from the Crystallography Open Database"}, "values": {"bulk_modulus_GPa": 45.1, "shear_modulus_GPa": 13.2, "young_modulus_GPa": 36.1, "poisson_ratio": 0.37, "elastically_stable": true, "elastic_constants_GPa": {"C11": 69.7, "C12": 34.2, "C13": 38.9, "C22": 47.2, "C23": 31.3, "C33": 105, "C44": 6.2, "C55": 13.3, "C66": 15.2}, "density_g_per_cm3": 7.69, "hydrostatic_bulk_modulus_GPa": 42.4, "bulk_modulus_bounds_GPa": [42.4, 47.9], "shear_modulus_bounds_GPa": [11.6, 14.8], "universal_anisotropy_index": 1.5, "bulk_over_shear_modulus": 3.41, "young_moduli_along_x_y_z_GPa": [41.8, 28.6, 78.7], "linear_compressibilities_along_x_y_z_per_TPa": [5.04, 15.5, 3.02], "longitudinal_sound_speed_km_per_s": 2.86, "transverse_sound_speed_km_per_s": 1.31, "mean_sound_speed_km_per_s": 1.48, "debye_temperature_K": 188, "minimum_lattice_thermal_conductivity_W_per_m_K": 0.56}, "ground_state": {"method": "r²SCAN", "program": "dft", "energy_above_hull_meV_per_atom": 0, "magnetic_order": "none"}, "run_times": {"this_property": ["r²SCAN relaxation in a fixed cell for the elastic constants, 7 runs (16 atoms, 96 k-points): from 12 s (1 step) to 25 s (7 steps) on 16 vCPUs (AMD EPYC), summing to 2.3 min."]}}